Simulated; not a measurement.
{"formula": "Sr7H12Cl2", "space_group": "P-6", "property": "Seebeck coefficient against doping and temperature", "of": {"carriers": "holes"}, "method": {"name": "Boltzmann equation at a constant relaxation time, on HSE06's bands with spin–orbit coupling, as our own script fitted them to its levels and r²SCAN's", "program": "The DFT code and BoltzTraP2 26.3.1", "known_error": "In our only tests with gaps over 1 eV in r²SCAN, on three oxides and TiCoSb, whose gaps reach 2.2 eV, it fell short of all 14 measured coefficients, typically by a third. Our checks add no k-points between the lines that a note describes, so a value can occasionally be off by several times what they show, above all where many bands cross near an edge, as in a supercell."}, "notes": ["Each mass is that of one parabolic band with as many holes and the same conductivity or Seebeck coefficient.", "While one sign of carrier conducts, the coefficient depends on how the relaxation time changes with energy, and not on its length. The second set of values has scattering in proportion to the density of states, which in doped crystals missed measurements by more, nearly always falling short, and sometimes had the wrong sign.", "Doping only moves the Fermi level in the static crystal's bands, which is crude at 10²¹ per cm³. Phonon drag and polarons are left out, and whether the crystal can be so doped or so heated isn't calculated.", "The remaining notes are on the crystal's structure and ground state.", "The gap in r²SCAN is typically 20 to 30% too narrow, by our tests."], "caution": "Some of these results are doubtful; see the notes after them.", "structure": {"cell": {"a": 9.962, "c": 3.933}, "sites": [["Sr", "1a", 0, 0, 0], ["Sr", "3j", 0.4123, 0.1077, 0], ["Sr", "3k", 0.1172, 0.7174, 0.5], ["H", "3j", 0.1188, 0.2766, 0], ["H", "3j", 0.4248, 0.3652, 0], ["H", "3k", 0.0489, 0.4396, 0.5], ["H", "3k", 0.2161, 0.113, 0.5], ["Cl", "1c", "1/3", "2/3", 0], ["Cl", "1f", "2/3", "1/3", 0.5]], "relaxed_in": "r²SCAN", "starting_structure": "a calculated one from the Materials Project"}, "values": {"net_doping_per_cm3": [1e+18, 1e+19, 1e+20, 1e+21], "seebeck_coefficient_microvolt_per_K": {"300 K": [724, 525, 329, 138], "600 K": [784, 586, 387, 189], "900 K": [815, 616, 418, 219]}, "seebeck_coefficient_with_scattering_by_density_of_states_microvolt_per_K": {"300 K": [689, 492, 301, 148], "600 K": [781, 583, 385, 191], "900 K": [810, 612, 414, 214]}, "seebeck_coefficient_by_axis_microvolt_per_K": {"a": {"300 K": [646, 447, 250, 73], "600 K": [762, 564, 368, 197], "900 K": [826, 628, 431, 243]}, "c": {"300 K": [733, 535, 338, 143], "600 K": [786, 587, 389, 188], "900 K": [814, 615, 417, 217]}}, "conductivity_over_relaxation_time_1e18_per_ohm_m_s": {"300 K": [0.0067, 0.067, 0.66, 6.1], "600 K": [0.0061, 0.061, 0.61, 6.0], "900 K": [0.0059, 0.059, 0.59, 5.8]}, "conductivity_over_relaxation_time_by_axis_1e18_per_ohm_m_s": {"a": {"300 K": [0.0011, 0.011, 0.1, 0.54], "600 K": [0.00066, 0.0066, 0.065, 0.56], "900 K": [0.00063, 0.0063, 0.062, 0.61]}, "c": {"300 K": [0.018, 0.18, 1.8, 17], "600 K": [0.017, 0.17, 1.7, 17], "900 K": [0.016, 0.16, 1.6, 16]}}, "fermi_level_below_the_valence_band_top_eV": {"300 K": [-0.15, -0.09, -0.03, 0.05], "600 K": [-0.36, -0.24, -0.12, 0.02], "900 K": [-0.57, -0.4, -0.21, -0.02]}, "conductivity_mass_in_electron_masses": {"300 K": [4.2, 4.2, 4.3, 4.6], "600 K": [4.6, 4.6, 4.6, 4.7], "900 K": [4.8, 4.8, 4.8, 4.8]}, "seebeck_mass_in_electron_masses": {"300 K": [5.9, 5.9, 5.9, 5.5], "600 K": [4.7, 4.7, 4.7, 4.4], "900 K": [4.0, 4.0, 4.0, 3.8]}, "highest_power_factor_over_relaxation_time_1e10_W_per_m_K2_s": {"300 K": 12, "600 K": 21, "900 K": 28}, "doping_at_that_power_factor_per_cm3": {"300 K": 7e+20, "600 K": 1e+21, "900 K": 1e+21}, "seebeck_coefficient_at_that_power_factor_microvolt_per_K": {"300 K": 170, "600 K": 189, "900 K": 219}, "gap_of_these_bands_eV": 4.93}, "ground_state": {"method": "r²SCAN", "program": "dft", "energy_above_hull_meV_per_atom": 0, "magnetic_order": "none"}, "notes_on_the_results": {"notes": ["The bands are r²SCAN's, corrected by a fit to HSE06's own levels at 36 k-points. Near the edges the fit misses a point that is left out of it by about 3 meV, on average.", "The bands have a gap of 4.93 eV.", "Within 0.3 eV of their top, the valence bands have maxima at Γ (one valley), at Γ (one valley, 0.03 eV lower) and at K (one valley, 0.13 eV lower). Valleys with a barrier of under 15 meV between them count as one. Where two bands cross, the interpolation can make the crossing look like a valley.", "The sums count the calculated bands' states within 1.2 eV of the band edges, with BoltzTraP2's limit on the Fermi function's argument (fd._FD_XMAX) set to 60. For the second set, our script finds the mean squared velocity at each energy in bins of 0.005 meV, on up to eight randomly shifted k-meshes.", "BoltzTraP2 interpolated the bands from 258 k-points that symmetry leaves distinct, and misses further points near the edges by about 1 meV. The crystal's lattice planes lie up to 8.6 Å apart, so each k-point near a band edge was put on a line of 16 across the zone, at right angles to those planes. As a check, the sums were repeated with lines of half as many, with other random shifts. That changes the given tables of Seebeck coefficients and conductivities by 1% or less, with a coefficient's size taken as at least 86 μV/K and at most 500.", "The values without an axis are for grains of all orientations side by side. It can conduct under 5% as well in the plane of a and b as it does at best, so the coefficient there is of little use.", "The highest power factor is sought among the dopings of 10¹⁷ to 10²¹ per cm³ that give the coefficient the carriers' own sign, and leave the Fermi level within 0.5 eV of the gap. At 600 and 900 K it is still rising at one of those limits."]}, "run_times": {"this_property": ["r²SCAN+SOC single point with band energies, 4 runs (21 atoms, 54 k-points): from 13 s (bands at 6 k-points) to 54 s (bands at 110 k-points) on 16 vCPUs (AMD EPYC), summing to 1.7 min.", "Gaussian-process model of a hybrid's correction to the bands, 3 runs: 1 to 2 s each on 4 vCPUs (AMD EPYC), summing to 4 s.", "HSE06+SOC single point with band energies, 2 runs (21 atoms, 20 k-points, light settings): 4.4 min (bands at 12 k-points) and 5.7 min (bands at 18 k-points) on 16 vCPUs (AMD EPYC).", "r²SCAN+SOC single point with band energies, 2 runs (21 atoms, 54 k-points): 93 s (bands at 94 k-points) and 3.8 min (bands at 95 k-points) on 16 vCPUs (Intel Xeon).", "BoltzTraP2, band interpolation and Boltzmann transport, 2 runs (21 atoms, 36 bands): 25 s (258 irreducible k-points) and 31 s (102 irreducible k-points) on 4 vCPUs (AMD EPYC).", "BoltzTraP2, band interpolation and search for valleys (21 atoms, 36 bands, 75 irreducible k-points): 2 s on 4 vCPUs (AMD EPYC).", "Together these used 4.6 vCPU-hours."]}}